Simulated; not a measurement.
{"material": "amorphous SiO₂/largely crystalline HfO₂ with an oxide layer of 75% Sr and 25% Li", "family": "dipole layers between amorphous silica and largely crystalline hafnia", "design": {"dopant": "Sr", "codopant": "Li", "share": 25}, "added_cations_1e14_per_cm2": {"Li": 1.81, "Sr": 5.44}, "method": "Learned potentials made this structure. NEP89 quenched the two films, and PET-MAD relaxed them, and then, with every mass set to 25 u, melted the middle of the stack at 5000 K, held it at 3200 K for 4.5 ps, cooled it to 1400 K in 9 ps and then to 100 K, and relaxed it. r²SCAN at 500 eV (PAW, Γ point, dipole correction) then relaxed it for up to 12 steps, towards 0.12 eV/Å. Atoms tagged 0 stayed where the potentials put them, and those tagged 2 moved as one body. The undoped stacks' and crystalline oxides' values were calculated beforehand in the DFT code, with the same PAW files. A threshold shift is the vacuum step of a blank, which is the same stack with a layer of HfO₂, less this stack's.", "check_against_measurements": "This method missed its check: for six elements, differences between mean shifts were 0.32 V off, where 0.25 was allowed and predicting no change gives 0.44. That supports a large change's direction, and not its size. The other quantities are unchecked. No measured shift was compared for Li. Measured with Sr alone, in other stacks: the most negative of five caps of unknown dose (Kirsch et al., Applied Physics Letters, 2008), whose shifts were 0.25 to 0.6 V in size (Sivasubramani et al., VLSI Symposium 2007).", "limits": "There is no silicon channel, gate metal or fixed charge, and the layer was put at the interface by hand. The potentials have no explicit long-range electrostatics. PET-MAD's energies favour large dipoles more than r²SCAN's do, so it probably exaggerates differences between layers. The slab's free faces can set its gap. The melt's height is fixed by an assumed volume for each oxide, which the added thickness mostly repeats.", "note": "This is one small glass. Its step scatters from glass to glass by 0.6 to 1.2 V, depending on the layer, so only the mean of many is a prediction. A state's shares are as the DFT code divides it among the atoms, and another division would give other shares.", "zero_of_the_shifts": "The blank only adds HfO₂ to HfO₂, which should shift nothing, yet its vacuum step lies 0.26 ± 0.05 V from that of the stack with no layer, for an unknown cause. So the zero of these shifts is unsure by about that much, and those from the blank were mostly more negative than the measured ones.", "threshold_shift_of_all_cells_V": {"mean": -1.219, "standard_error": 0.075, "cells": 128, "mean_from_the_stack_with_no_layer": -0.954}, "r2SCAN": {"vacuum_step_hafnia_less_silica_eV": -0.421, "slab_gap_eV": 4.006, "highest_filled_state_shares": {"Si": 0.0, "O": 0.95, "Hf": 0.04, "Sr": 0.01, "Li": 0.0}, "lowest_empty_state_shares": {"Si": 0.01, "O": 0.4, "Hf": 0.59, "Sr": 0.0, "Li": 0.0}, "threshold_shift_V": -0.845, "largest_force_left_eV_per_angstrom": 0.845, "dopants": {"Li": {"effective_coordination_number": 3.1, "oxygen_bond_angstrom": 2.091, "share_of_its_oxygens_on_Si": 0.71, "share_of_its_oxygens_on_Hf": 0.43}, "Sr": {"effective_coordination_number": 5.31, "oxygen_bond_angstrom": 2.52, "share_of_its_oxygens_on_Si": 0.41, "share_of_its_oxygens_on_Hf": 0.76}}, "Si_O_Si_bridges": 41, "oxygens_on_one_Si": 16, "O_O_bonds": 0}, "structure_from_the_learned_potentials": {"cell_angstrom": [10.5, 10.5, 29.0], "elements": "Si O Si O O O O O O Si O O Si O O O Si O O O Si O O O Si O O O O O Si O Si Si Si Si Si Si O O O O O Si Si O O O Si O O Si O Si Si O O Si O Si O O O O Si O O O O O Si O O O O Hf O O O O Hf O O Hf O Hf Hf O O O O O Hf O Hf O Hf O Hf Hf Hf O Hf O Hf O Hf O Hf O O Hf O O Hf O Hf O O O O O O Hf Hf Hf Hf O O O O Hf O O O O O O O O O Hf O O Sr Sr Sr O O O Sr Li Sr Li O O O Sr O", "tags": "110101100111101110000000111110101111000111001001001010011001101110010001122221121222121211112112111212122211222112112211121112211222222211112212111111111111111", "positions_angstrom": [[0.774, 3.638, 14.249], [0.636, 2.06, 14.7], [9.562, 9.841, 6.649], [7.888, 7.514, 13.144], [8.583, 8.67, 6.041], [10.464, 9.949, 15.119], [0.988, 1.328, 11.566], [3.155, 3.699, 8.204], [9.185, 4.072, 5.944], [5.868, 4.116, 11.539], [3.024, 10.452, 10.373], [9.37, 9.578, 12.381], [7.489, 7.396, 9.801], [2.905, 9.26, 7.937], [4.397, 8.267, 9.87], [5.707, 3.573, 9.971], [2.968, 8.999, 9.56], [1.441, 1.63, 7.64], [7.373, 2.01, 6.124], [2.531, 6.176, 7.654], [7.741, 3.559, 6.575], [5.068, 5.57, 7.934], [2.299, 7.861, 5.714], [6.284, 1.317, 8.395], [2.368, 0.479, 11.774], [1.502, 3.144, 9.979], [8.801, 6.584, 9.934], [1.169, 3.694, 12.621], [9.479, 2.314, 12.426], [8.574, 0.166, 7.666], [6.804, 0.093, 14.384], [7.752, 3.458, 8.231], [4.601, 6.733, 10.845], [6.809, 2.62, 9.255], [4.541, 2.104, 13.498], [8.523, 3.14, 11.42], [7.122, 0.737, 7.139], [2.515, 6.272, 6.036], [0.587, 4.054, 7.66], [1.684, 9.892, 12.76], [3.534, 1.22, 12.576], [3.473, 5.788, 9.999], [2.121, 0.061, 5.736], [1.067, 1.28, 6.071], [5.841, 5.894, 19.958], [4.037, 5.784, 5.56], [10.129, 0.573, 5.736], [1.77, 8.181, 10.247], [3.575, 5.255, 8.488], [0.416, 9.106, 7.161], [3.727, 2.955, 14.549], [7.108, 8.424, 6.74], [7.218, 6.727, 19.917], [5.492, 5.781, 6.374], [1.964, 9.177, 6.611], [7.421, 8.777, 10.733], [3.912, 7.492, 12.184], [1.657, 3.068, 8.376], [7.347, 8.009, 8.3], [0.523, 2.894, 11.341], [6.149, 6.61, 10.297], [6.373, 9.893, 6.581], [4.946, 5.358, 11.948], [9.801, 3.799, 10.631], [7.931, 8.872, 12.298], [0.985, 2.749, 5.362], [1.237, 5.369, 5.488], [7.473, 4.279, 11.862], [6.233, 7.219, 6.108], [6.572, 4.59, 6.047], [0.334, 4.105, 6.059], [6.738, 9.87, 12.88], [0.296, 7.806, 16.798], [2.334, 8.126, 21.818], [0.571, 3.192, 23.633], [4.083, 7.012, 22.104], [5.829, 5.606, 21.619], [3.776, 3.07, 17.459], [4.354, 6.596, 19.963], [7.587, 0.385, 23.57], [2.638, 9.883, 19.537], [4.079, 3.196, 23.631], [0.578, 0.383, 23.576], [4.077, 1.761, 22.106], [4.55, 9.67, 19.159], [0.583, 7.009, 22.111], [9.403, 0.56, 19.399], [7.575, 3.195, 23.629], [7.813, 9.71, 19.209], [5.686, 4.297, 16.056], [8.242, 0.866, 14.481], [0.255, 9.603, 19.133], [9.325, 4.345, 23.206], [8.276, 3.496, 17.465], [0.71, 9.792, 16.926], [2.321, 0.349, 21.621], [9.711, 2.606, 16.384], [1.876, 4.666, 14.818], [2.323, 7.374, 16.207], [2.325, 4.344, 23.206], [2.349, 6.178, 19.342], [5.827, 2.877, 21.811], [1.954, 7.906, 12.414], [4.076, 5.636, 23.572], [0.573, 1.759, 22.104], [4.089, 8.444, 23.633], [6.265, 3.344, 17.617], [1.844, 4.258, 19.538], [5.828, 4.346, 23.2], [7.583, 8.445, 23.631], [5.834, 8.129, 21.809], [3.654, 4.48, 15.958], [9.679, 0.807, 17.38], [9.326, 5.605, 21.625], [6.171, 0.28, 19.46], [1.68, 7.464, 14.325], [9.336, 9.597, 23.202], [9.336, 8.127, 21.817], [2.159, 0.562, 18.01], [6.284, 9.511, 15.439], [2.546, 9.332, 16.136], [0.588, 8.442, 23.638], [2.441, 8.134, 18.586], [10.106, 0.498, 13.56], [2.353, 2.55, 18.781], [7.578, 1.761, 22.1], [5.836, 9.594, 23.201], [0.665, 3.113, 17.467], [6.045, 1.37, 17.799], [5.83, 0.352, 21.619], [7.574, 5.637, 23.578], [7.583, 7.012, 22.105], [4.08, 0.385, 23.574], [2.324, 2.873, 21.821], [9.332, 0.352, 21.614], [2.319, 5.601, 21.623], [0.53, 6.663, 19.999], [7.747, 2.074, 10.457], [5.875, 4.568, 19.107], [3.994, 6.449, 15.469], [0.577, 5.634, 23.583], [2.334, 9.594, 23.206], [7.676, 1.717, 20.013], [9.325, 2.879, 21.812], [9.904, 4.138, 19.585], [5.655, 7.472, 14.152], [4.266, 0.44, 16.441], [0.838, 6.368, 12.138], [3.778, 1.621, 19.977], [9.841, 4.17, 14.836], [9.883, 6.649, 14.251], [5.744, 9.636, 10.343], [0.456, 6.047, 9.812], [2.377, 5.154, 12.954], [5.54, 1.167, 14.371], [2.532, 5.67, 17.409], [0.449, 1.843, 19.977], [9.233, 7.724, 18.853], [5.46, 2.874, 12.455]]}, "structure_after_r2SCAN": {"cell_angstrom": [10.5, 10.5, 29.0], "elements": "Si O Si O O O O O O Si O O Si O O O Si O O O Si O O O Si O O O O O Si O Si Si Si Si Si Si O O O O O Si Si O O O Si O O Si O Si Si O O Si O Si O O O O Si O O O O O Si O O O O Hf O O O O Hf O O Hf O Hf Hf O O O O O Hf O Hf O Hf O Hf Hf Hf O Hf O Hf O Hf O Hf O O Hf O O Hf O Hf O O O O O O Hf Hf Hf Hf O O O O Hf O O O O O O O O O Hf O O Sr Sr Sr O O O Sr Li Sr Li O O O Sr O", "tags": "110101100111101110000000111110101111000111001001001010011001101110010001122221121222121211112112111212122211222112112211121112211222222211112212111111111111111", "positions_angstrom": [[1.088, 3.344, 14.286], [0.892, 1.745, 14.605], [9.562, 9.841, 6.649], [8.134, 7.129, 13.139], [8.583, 8.67, 6.041], [10.929, 9.608, 15.101], [1.304, 1.267, 11.641], [3.155, 3.699, 8.204], [9.185, 4.072, 5.944], [5.909, 4.001, 11.69], [3.133, 10.337, 10.322], [9.836, 9.062, 12.451], [7.663, 7.112, 9.602], [2.905, 9.26, 7.937], [4.51, 8.159, 9.764], [5.784, 3.426, 10.138], [3.075, 8.903, 9.523], [1.441, 1.63, 7.64], [7.373, 2.01, 6.124], [2.531, 6.176, 7.654], [7.741, 3.559, 6.575], [5.068, 5.57, 7.934], [2.299, 7.861, 5.714], [6.284, 1.317, 8.395], [2.619, 0.332, 11.769], [1.47, 3.083, 9.972], [8.786, 6.079, 9.348], [1.277, 3.609, 12.658], [9.661, 1.99, 12.339], [8.574, 0.166, 7.666], [7.129, -0.266, 14.146], [7.752, 3.458, 8.231], [4.718, 6.684, 10.772], [6.873, 2.572, 9.278], [4.747, 1.773, 13.593], [8.619, 2.906, 11.485], [7.122, 0.737, 7.139], [2.515, 6.272, 6.036], [0.587, 4.054, 7.66], [1.931, 9.738, 12.76], [3.914, 0.876, 12.535], [3.561, 5.693, 10.026], [2.121, 0.061, 5.736], [1.067, 1.28, 6.071], [6.297, 5.336, 19.951], [4.037, 5.784, 5.56], [10.129, 0.573, 5.736], [1.892, 8.049, 10.213], [3.575, 5.255, 8.488], [0.416, 9.106, 7.161], [3.953, 2.114, 14.913], [7.108, 8.424, 6.74], [7.675, 6.169, 19.912], [5.492, 5.781, 6.374], [1.964, 9.177, 6.611], [8.035, 8.341, 10.65], [4.003, 7.455, 12.082], [1.657, 3.068, 8.376], [7.347, 8.009, 8.3], [0.611, 2.763, 11.411], [6.266, 6.578, 10.223], [6.373, 9.893, 6.581], [5.201, 5.419, 11.942], [9.848, 3.738, 10.812], [8.361, 8.434, 12.246], [0.985, 2.749, 5.362], [1.237, 5.369, 5.488], [7.498, 3.89, 12.107], [6.233, 7.219, 6.108], [6.572, 4.59, 6.047], [0.334, 4.105, 6.059], [7.159, 9.537, 12.624], [0.681, 7.316, 16.696], [2.787, 7.548, 21.804], [1.024, 2.615, 23.619], [4.536, 6.435, 22.091], [6.281, 5.028, 21.605], [4.262, 2.628, 17.614], [4.804, 6.022, 19.942], [8.04, -0.192, 23.556], [3.119, 9.325, 19.525], [4.532, 2.619, 23.617], [1.03, -0.194, 23.562], [4.529, 1.184, 22.092], [5.012, 9.059, 19.183], [1.036, 6.432, 22.097], [9.824, 0.019, 19.378], [8.028, 2.618, 23.615], [8.234, 9.174, 19.162], [6.085, 3.689, 16.027], [8.607, 0.358, 14.399], [0.653, 9.06, 19.049], [9.778, 3.768, 23.192], [8.694, 2.96, 17.492], [1.154, 9.29, 16.916], [2.774, -0.228, 21.607], [10.164, 2.136, 16.422], [2.363, 4.168, 14.816], [2.717, 6.821, 16.119], [2.778, 3.767, 23.192], [2.784, 5.638, 19.328], [6.28, 2.299, 21.797], [2.014, 7.75, 12.346], [4.528, 5.059, 23.558], [1.026, 1.181, 22.09], [4.542, 7.867, 23.619], [6.666, 2.777, 17.612], [2.258, 3.721, 19.526], [6.281, 3.769, 23.186], [8.035, 7.868, 23.617], [6.286, 7.552, 21.796], [4.061, 3.925, 16.03], [10.109, 0.336, 17.383], [9.779, 5.028, 21.612], [6.59, -0.265, 19.432], [2.094, 6.932, 14.202], [9.789, 9.02, 23.188], [9.789, 7.549, 21.804], [2.626, 0.017, 17.993], [6.463, 9.176, 15.141], [2.974, 8.766, 16.097], [1.04, 7.864, 23.624], [2.852, 7.597, 18.57], [10.466, 0.134, 13.553], [2.799, 1.995, 18.843], [8.031, 1.184, 22.086], [6.288, 9.017, 23.187], [1.154, 2.589, 17.454], [6.443, 0.797, 17.754], [6.283, -0.225, 21.605], [8.027, 5.06, 23.564], [8.036, 6.435, 22.092], [4.532, -0.192, 23.561], [2.777, 2.296, 21.807], [9.784, -0.226, 21.601], [2.772, 5.023, 21.609], [0.966, 6.113, 19.978], [7.873, 1.951, 10.396], [6.354, 4.014, 19.103], [4.407, 5.894, 15.442], [1.03, 5.056, 23.569], [2.787, 9.017, 23.193], [8.108, 1.163, 19.994], [9.778, 2.302, 21.799], [10.323, 3.601, 19.589], [5.806, 7.079, 13.947], [4.646, -0.015, 16.308], [0.763, 6.319, 12.098], [4.254, 1.015, 19.972], [10.255, 3.91, 15.02], [10.12, 6.383, 14.335], [6.234, 9.291, 10.503], [0.464, 5.894, 9.81], [2.504, 5.164, 13.199], [6.07, 0.977, 14.055], [2.937, 5.152, 17.388], [0.905, 1.277, 19.963], [9.664, 7.184, 18.825], [5.119, 3.099, 12.758]]}, "run_times": ["melt and quench of 2 cells with the learned potential PET-MAD, 64 runs (159 atoms): 2,457 to 6,247 s each on 4 vCPUs (AMD EPYC, Intel Xeon).", "r²SCAN relaxation, 128 runs (159 atoms): 148 to 805 s each on 16 vCPUs (AMD EPYC, Intel Xeon).", "HSE06 single point, 4 runs (159 atoms): 485 to 818 s each on 16 vCPUs (AMD EPYC, Intel Xeon)."]}